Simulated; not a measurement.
{"formula": "Y3Al5O12", "space_group": "Ia-3d", "property": "quasiparticle band gap", "method": {"name": "G₀W₀ from r²SCAN, without phonons or spin–orbit coupling, but for the values that name the coupling", "program": "dft", "known_error": "In our tests on 11 crystals to which it gave over 7 eV, G₀W₀ from r²SCAN missed the measured band gap by 0.45 eV on average and by up to 0.9, and was too wide in all five oxides and too narrow in three of four fluorides."}, "notes": ["For the gap with spin–orbit coupling, each band edge is moved as the coupling moves it in r²SCAN.", "Excitons absorb light below this gap: by some tens of meV in a covalent semiconductor, by up to several tenths of an eV in an oxide, and by 1 to 4 eV where molecular ions or separate groups, such as NO₂⁻ or VO₄³⁻, hold them.", "The DFT code gives the quasiparticle levels, and our own scripts extrapolate them in plane waves and k-points and interpolate them onto a denser mesh of k-points."], "values": {"band_gap_eV": 7.42, "gap_type": "direct", "valence_top_at": "Γ", "conduction_bottom_at": "Γ", "least_direct_gap_eV": 7.42, "numerical_error_eV": 0.11, "quasiparticle_weight_at_valence_top": 0.8, "quasiparticle_weight_at_conduction_bottom": 0.85, "gap_between_the_same_states_in_r²SCAN_eV": 5.1, "gap_between_the_same_states_with_bare_exchange_eV": 15.3, "band_gap_with_spin_orbit_eV": 7.41, "least_direct_gap_with_spin_orbit_eV": 7.41}, "measured": ["Measured: band gap 6.5 eV (garnet, 298 K).", "Measured: band gap 8.0 eV.", "Measured: optical gap 6.9 eV (295 K, host exciton peak).", "Measured: optical gap 6.2 eV (garnet, approximate, ultraviolet absorption)."], "structure": {"cell": {"a": 12.01}, "sites": [["Y", "24c", 0.125, 0, 0.25], ["Al", "16a", 0, 0, 0], ["Al", "24d", 0.375, 0, 0.25], ["O", "96h", 0.0307, 0.0504, 0.6489]], "relaxed_in": "r²SCAN", "starting_structure": "a measured one from the Crystallography Open Database"}, "ground_state": {"method": "r²SCAN", "program": "dft", "energy_above_hull_meV_per_atom": 0, "band_gap_eV": 5.1, "magnetic_order": "none"}, "notes_on_the_results": {"notes": ["On 8 k-points, with the screening and the empty bands cut off at 100 eV, G₀W₀'s gap is an unconverged 6.88 eV. Extrapolating the mesh, from 2 and 8 points, changes that by 0.00 eV. Extrapolating the basis, by runs with harder PAW files and cutoffs of up to 260 eV on a coarser mesh, and by a remainder that is fitted to higher cutoffs in small cells, changes it by +0.54 eV. The numerical error is about ±0.11 eV, mostly from the basis.", "Spin–orbit coupling changes r²SCAN's gap by under 0.02 eV."]}, "run_times": {"this_property": ["G₀W₀@r²SCAN quasiparticle energies with their ground state, 3 runs (80 atoms): from 6.6 min (1 k-point, 2,207 bands, 100 eV screening cutoff) to 15 min (1 k-point, 2,436 bands, 105 eV screening cutoff) on 16 vCPUs, summing to 31 min.", "G₀W₀@r²SCAN quasiparticle energies with their ground state, 3 runs (80 atoms): from 10 min (1 k-point, 4,489 bands, 165 eV screening cutoff) to 83 min (1 k-point, 8,566 bands, 260 eV screening cutoff) on 60 vCPUs (AMD EPYC), summing to 1.8 h.", "r²SCAN+SOC single point with band energies (80 atoms, 3×3×3 k-mesh, with a search for the band edges): 41 min on 16 vCPUs (Intel Xeon).", "Together these used 125 vCPU-hours."]}}